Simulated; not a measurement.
{"compound": "C8H24B2N2", "formula": "C8H24B2N2", "g_per_mol": 169.9, "smiles": "CC(C)(C)[NH+]1[BH2-][NH+](C(C)(C)C)[BH2-]1", "crystal": "The start is a measured structure (at 150 K, Bellham et al., 2014, doi:10.1021/om500467b; COD 4083707). As it's used here, it's in Pbca and is made of molecules, with 4 C8H24B2N2 in a primitive cell.", "method": "Plane-wave PAW DFT in VASP 6.6.1, at 520 eV, without spin–orbit coupling. rev-vdW-DF2 relaxed the crystal, with its cell and in its starting symmetry unless a mode at Γ proved clearly unstable, and the free molecule. r²SCAN-D4, r²SCAN+rVV10 and, in all but the dearest crystals, PBE0-D4 are single points on those structures. The compound is taken to stay this crystal and to evaporate whole: melting, other crystal forms, the loss of a ligand and decomposition weren't calculated, so a value doesn't show that it can be sublimed. Each molecule is in a cube that keeps it over 9 Å from its images, with a dipole correction. The crystal's k-mesh is 2×2×1 for its energies, in a primitive cell of 7.3×9.2×16.9 Å, and repeats over at least 10.5 Å for its relaxation. PBE0's exact exchange is cut off at 7 Å in both phases. No larger or smaller molecule was tried in the vapour. Every method shares rev-vdW-DF2's harmonic vibrations. The crystal has no thermal expansion or disorder, which overstates the entropy of sublimation and the pressure. The gas is ideal, with one conformer and any mirror image. Above its melting point the real pressure is the liquid's, which is lower. The vibrations come from finite differences, of 0.007 Å in the gas and 0.007 Å in the crystal, in a cell of 288 atoms at one k-point, with Phonopy and no dipole–dipole correction. Imaginary modes count as real, and none as under 8 cm⁻¹. By our own approximation, each group that can turn has a weak further spring, so that its entropy tends to a free rotor's and doesn't grow without limit.", "known_errors": ["In a check against measurements, rev-vdW-DF2 met our marks for enthalpies and temperatures, but missed our mark for changes between like compounds. They're mostly halides, carbonyls, cyclopentadienyls and β-diketonates, with no amide or alkoxide. Some vibrations, single points and gases' shapes were redone after its first scores.", "On 69 measured crystals the enthalpy's mean error was 13% in rev-vdW-DF2, 13% in r²SCAN-D4, 19% in r²SCAN+rVV10 and 11% in PBE0-D4, with biases of +8%, +3%, +17% and +3%. Part of that is the measurements', as two of one compound differ by 13% on average, in the 39 that have several. In rev-vdW-DF2 the change between 92 like pairs was off by 14 kJ/mol (81% of its mean size), with the right sign in 40 of the 53 changes of 10 kJ/mol or more.", "On 29, the kelvins at which a measured pressure is reached were off by 8%, 12%, 8% and 12%, in that order of methods, and the pressures by a mean 1.0, 1.6, 1.0 and 1.7 powers of ten. For the 16 metal-organics, hypothetical packings included, log10 of the calculated pressure over the measured one averaged +1.2, +1.9, +0.1 and +2.4, and 9 M(acac)3's entropies of sublimation were 12 to 20% too high, which r²SCAN+rVV10's high enthalpies offset.", "Hypothetical packings were off by 24% in 25 enthalpies and 15% in 6 temperatures, in rev-vdW-DF2. The worst temperature, ZrBr4's, was off by -44%.", "A second DFT program, our DFT code, repeated 44 early crystals' static energies on the same structures. It differed by a mean 1.5% in r²SCAN+rVV10, but was always lower in rev-vdW-DF2: by 4 to 7% for compounds with carbon, and by up to 18% for halides.", "In small crystals, 680 eV (six tested) or finer grids (five) moved the static energies by 0.6% at most. Another 3 Å on the least vacuum and the mesh's least repeat (eleven) moved them by up to 0.3%, or 2% in SbI3. A larger cell for the vibrations moved six crystals' entropies by up to 1.6%, and their lowest optical modes by up to 7%, but in 39 whose first cell had forces of over 0.04 eV/Å it moved the entropy by up to 6%, and in 17 of those a low mode by 10 to 58%. ", "For a random 30 early molecules of over 35 atoms, a longer search of the gas's shapes, from another seed, gained at most 0.6 kJ/mol (0.3% of the static energy). "], "spin": {"net_unpaired_electrons": "0", "about": "No other spin of the crystal's own molecule was calculated."}, "sublimation": [{"change": "C8H24B2N2, crystal → C8H24B2N2, gas", "static_energy_kJ_per_mol": {"rev-vdW-DF2": 98.9, "r²SCAN-D4": 85.1, "r²SCAN+rVV10": 97.3, "PBE0-D4": 80.6, "range": "18.3 kJ/mol, 20% of their mean size"}, "enthalpy_at_298_K_kJ_per_mol": {"rev-vdW-DF2": 94.7, "r²SCAN-D4": 80.9, "r²SCAN+rVV10": 93.2, "PBE0-D4": 76.4, "range": "18.3 kJ/mol, 21% of their mean size"}, "entropy_at_298_K_and_1_bar_J_per_mol_K": 201, "zero_point_change_kJ_per_mol": -2.4}], "vapour_pressure_over_the_crystal": {"°C": [25, 50, 100, 150], "log10_Pa": {"r²SCAN-D4": [1.3, 2.4, 4.1, 5.5], "r²SCAN+rVV10": [-0.8, 0.4, 2.4, 3.9], "PBE0-D4": [2.1, 3.1, 4.8, 6.0]}, "K_at_which_it_is_133_Pa_(1_Torr)": {"rev-vdW-DF2": 371, "r²SCAN-D4": 316, "r²SCAN+rVV10": 365, "PBE0-D4": 299, "range": "72 K, 21% of their mean size"}}, "parts_of_the_first_static_energy_kJ_per_mol": {"parting_the_rigid_molecules_in_rev-vdW-DF2": 101.2, "their_relaxing_in_the_gas_in_rev-vdW-DF2": -2.2, "the_D4_term_of_r²SCAN-D4": 50.5, "the_D4_term_of_PBE0-D4": 78.5}, "in_rev-vdW-DF2": {"mean_bonds_Å": {"measured": {"B–N": 1.599}, "relaxed_crystal": {"B–N": 1.603}, "gas": {"B–N": 1.607}}, "crystal": {"density_g_per_cm3": 0.997, "short_contacts_between_molecules_Å": {"H···H": 2.02, "C···H": 2.75, "B···H": 3.08}, "lowest_optical_modes_at_Γ_cm-1": "11 28 28 32 43 45 45 51 54 55 59 59", "space_group": "Pbca", "hall_symbol": "-P 2ac 2ab", "cell_Å_and_degrees": [7.265, 16.92, 9.214, 90.0, 90.0, 90.0], "fractional_sites": "N 0.1110 0.9590 0.9502; C 0.4039 0.8929 0.0022; C 0.1542 0.8228 0.8645; C 0.1191 0.8474 0.1306; C 0.1959 0.8803 0.9886; B 0.1075 0.0308 0.0637; H 0.1929 0.0877 0.0204; H 0.1524 0.0108 0.1858; H 0.4735 0.8367 0.0277; H 0.4356 0.9353 0.0894; H 0.4624 0.9157 0.9001; H 0.2223 0.7657 0.8850; H 0.2048 0.8461 0.7600; H 0.0049 0.8122 0.8548; H 0.1762 0.7879 0.1472; H 0.9680 0.8424 0.1275; H 0.1579 0.8840 0.2244; H 0.1753 0.9761 0.8559"}, "gas": {"C8H24B2N2": {"search": "The learned potential OrbMol-v2 relaxed 16 shaken starts, with any groups turned, and no other isomer tried. DFT relaxed the shape that it has in the crystal's start, and the potential's lowest. The second ended lower, by 0.9 kJ/mol.", "dipole_D": 0.94, "symmetry_within_0.3_Å": {"symmetry_number": 1}, "lowest_modes_cm-1": "39 44 105 133 199 205 213 250 254 258 264 271", "structure_Å": "N -0.789 0.283 -0.531; N 1.230 -0.137 0.489; C -2.645 1.843 -0.857; C -2.192 -0.003 -2.514; C -0.658 1.975 -2.379; C 2.468 -2.151 1.156; C 2.016 -0.310 2.809; C 0.140 -1.780 2.020; C -1.561 1.035 -1.579; C 1.454 -1.102 1.624; B 0.101 1.005 0.592; B 0.499 -0.615 -0.863; H -0.448 1.078 1.671; H 0.547 2.061 0.204; H 1.102 -0.200 -1.826; H 0.259 -1.803 -0.915; H -3.266 2.390 -1.582; H -2.192 2.571 -0.167; H -3.308 1.181 -0.273; H -2.848 -0.691 -1.955; H -1.414 -0.599 -3.014; H -2.801 0.493 -3.285; H 0.132 1.422 -2.903; H -0.188 2.727 -1.732; H -1.271 2.498 -3.129; H 3.420 -1.674 0.869; H 2.680 -2.869 1.963; H 2.083 -2.705 0.287; H 2.965 0.182 2.536; H 1.306 0.465 3.133; H 2.216 -0.979 3.660; H -0.600 -1.041 2.360; H -0.278 -2.354 1.181; H 0.328 -2.478 2.849; H -1.483 -0.309 -0.061; H 2.143 0.275 0.279"}}}, "run_times": ["r²SCAN single point on a molecule, to choose its spin, in VASP (36 atoms): 46 s on 16 vCPUs (Intel Xeon).", "rev-vdW-DF2 relaxation of a crystal and its cell in VASP (144 atoms): 329 s on 16 vCPUs (AMD EPYC).", "rev-vdW-DF2 force constants of a crystal by finite differences in VASP, 4 runs (288 atoms): 2,170 to 2,434 s each on 32 vCPUs (AMD EPYC, Intel Xeon).", "phonons and free energies from the force constants, in Phonopy (144 atoms): 7 s on 4 vCPUs (AMD EPYC).", "single points on a crystal, up to r²SCAN+rVV10, in VASP (144 atoms): 178 s on 16 vCPUs (Intel Xeon).", "single points on a crystal, up to PBE0, in VASP (144 atoms): 1,203 s on 16 vCPUs (Intel Xeon).", "rev-vdW-DF2 single point on a molecule in its crystal's shape, in VASP (36 atoms): 97 s on 16 vCPUs (AMD EPYC).", "a search of a molecule's shapes, with the learned potential OrbMol-v2 (36 atoms): 38 s on 8 vCPUs (Intel Xeon).", "rev-vdW-DF2 relaxation of a molecule in VASP, 2 runs (36 atoms): 215 to 239 s each on 16 vCPUs (AMD EPYC).", "rev-vdW-DF2 force constants of a molecule by finite differences in VASP, 3 runs (36 atoms): 1,582 to 1,773 s each on 16 vCPUs (AMD EPYC, Intel Xeon).", "single points on a molecule, up to r²SCAN+rVV10, in VASP (36 atoms): 250 s on 16 vCPUs (Intel Xeon).", "single points on a molecule, up to PBE0, in VASP (36 atoms): 114 s on 16 vCPUs (AMD EPYC)."]}